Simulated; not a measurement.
{"formula": "CsSbF6", "space_group": "R-3", "property": "point defect", "of": {"defect": "interstitial H"}, "method": {"name": "HSE06 supercell at one k-point, with the atoms held where r²SCAN left them after a search in PBEsol, and corrected for its size", "program": "VASP 6.6.1, with our DFT code for the band gap and the permittivities, and pydefect 0.10.1 for the correction", "known_error": "Hydrogen's levels were 0.09 eV from measured ones on average in eight semiconductors, though in wide gaps it came out deep where a shallow state is also seen."}, "notes": ["Charges from +1 to −3 were calculated, in a supercell of 48 atoms whose images lie 9.5 Å apart. There, at one mean-value k-point, away from Γ, VASP relaxed 16 defect structures with PBEsol, and then, with r²SCAN, the best at each charge that the defect held. A relaxation stops, often at its first step in the second functional, once it is predicted to gain under 4 meV more in the first or 8 meV in the second, and that gain is counted. One that runs out of steps may have up to 50 meV left. The size correction (after Kumagai and Oba) uses a static permittivity of 4.6 to 4.8 by axis.", "The study in r²SCAN has these doubts. A charge more negative than −1 would be unusual for this defect, and isn't counted. Its last electrons may be trapped on the host's atoms beside it. Whether a charge more negative than −1 is stable isn't known, since that turns on an energy that this method can't give. The hybrid ran only on its structures, so a level beside a charge of −3 isn't settled here either.", "Only its likeliest places were calculated, so a lower one may have been missed. Only the nearest neighbours are listed, so longer bonds may be left out.", "The remaining notes are on the crystal's structure and ground state.", "The gap of a halide in r²SCAN is typically 25 to 35% too narrow, by our tests."], "caution": "Some of these results are doubtful; see the notes after them.", "values": {"host_band_gap_eV": 7.85, "stable_charges": [1, 0, -1], "further_charges_may_be_stable": true, "transition_levels": [{"charges": "+1/0", "above_valence_band_eV": 5.6, "below_conduction_band_eV": 2.25}, {"charges": "0/-1", "above_valence_band_eV": 5.89, "below_conduction_band_eV": 1.97}]}, "structure": {"cell": {"a": 7.867, "c": 8.088}, "sites": [["Cs", "3a", 0, 0, 0], ["Sb", "3b", 0, 0, 0.5], ["F", "18f", 0.051, 0.2156, 0.6376]], "relaxed_in": "r²SCAN", "starting_structure": "a measured one from the Crystallography Open Database"}, "ground_state": {"method": "r²SCAN", "program": "our DFT code", "energy_above_hull_meV_per_atom": 0, "magnetic_order": "none"}, "notes_on_the_results": {"notes": ["VASP then ran HSE06 on five of the defect's structures and on the perfect cell, with the atoms held. Those are the states that were stable in r²SCAN or might become so, and the hybrid hasn't tested any other charge. The valence-band top is the perfect cell's highest level, moved by r²SCAN's step from its k-point to the true top, and the gap of 7.9 eV is HSE06's by our DFT code. These values leave out spin–orbit coupling, which hardly changes the ground state's gap.", "As the Fermi level rises through the gap, the defect's charge seems to go from +1 to 0, then −1, then −3. (+1/0) lies 5.60 eV above the valence-band top and 2.25 eV below the conduction-band bottom. (0/−1) lies 5.89 eV above the valence-band top and 1.97 eV below the conduction-band bottom. (−1/−3) isn't settled, and came out 7.77 eV above the valence-band top and 0.08 eV below the conduction-band bottom. It takes more than one electron at once, but there the charge −2 lies 0.07 eV higher, so near that a negative U isn't shown.", "Counting from the valence-band top, the study from r²SCAN's energies, in the same gap, has (+1/0) at 5.56 eV; (0/−1) at 5.89 eV; (−1/−3) at 7.73 eV. Not all of that study's levels are settled.", "At a charge of +1, it has 2 F at 1.13 to 1.18 Å. At a charge of 0, with one unpaired electron and 40% of the atoms' spin on one Sb, it has 1 F at 0.97 Å, and one F atom has moved 1.0 Å towards it. At a charge of −1, it has 1 F at 0.96 Å, and one F atom has moved 1.3 Å towards it. At a charge of −3, it has 2 F at 1.14 Å, and one F atom has moved 1.7 Å towards it.", "At a charge of −3, HSE06 leaves a force of 0.8 eV/Å, net of any in the perfect cell, on an atom, so that state might gain up to some tenths of an eV by relaxing.", "That near the conduction-band bottom, and at so high a charge, (−1/−3) may not lie in the gap at all, given the error of the correction for the cell's size.", "HSE06 often makes so wide a gap too narrow, by a few tenths of an eV or, in the widest, by over 2 eV, so levels may lie further from one edge or both than is given, and one just inside the true gap may be missed."]}, "run_times": {"this_property": ["Our DFT code, r²SCAN single point (8 atoms, 81 k-points): 8 s on 4 vCPUs (Intel Xeon).", "Our DFT code, HSE06 single point with band energies (8 atoms, 54 k-points, bands at 1 k-point): 19 s on 16 vCPUs (AMD EPYC).", "Our DFT code, r²SCAN single point with band energies (8 atoms, 128 k-points, bands at 4 k-points): 13 s on 4 vCPUs (Intel Xeon).", "Our DFT code, r²SCAN DFPT Γ-point phonons, permittivity and Born charges with their ground state (8 atoms, 81 k-points, further k-points of its own for the field's response): 20 s on 16 vCPUs (AMD EPYC).", "pydefect, finite-size charge corrections, 23 runs: 2 to 3 s each on 4 vCPUs, summing to 47 s.", "Its runs, timed or not, include those on the perfect crystal, and the semilocal search for the defect's structures."]}}